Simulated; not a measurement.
{"formula": "Rb2MnCl4", "space_group": "I4/mmm", "property": "lattice thermal conductivity", "of": {"temperature_K": 600}, "method": {"name": "the phonons' Boltzmann equation with three-phonon, four-phonon and isotope scattering but none by spins, and wave-like tunnelling between branches, on forces from r²SCAN+U+rVV10", "program": "The DFT code, phono3py 4.13 and FourPhonon 1.3, with our own scripts for the force constants", "known_error": "In our tests near 300 K, some in PBEsol, crystals that were too anharmonic for this method or had imaginary modes came out at 0.3 to 4 times the measured value."}, "notes": ["An element's sites are numbered in the order in which the structure lists them.", "Wavevectors q are in the reciprocal axes of the conventional cell.", "The remaining notes are on the crystal's structure and ground state.", "In our tests on five chlorides and bromides, the gap in r²SCAN with a U was up to 1.5 eV too narrow.", "r²SCAN+U+rVV10 can choose the wrong magnetic order, or give one to a crystal that really has none."], "caution": "Some of these results are doubtful; see the notes after them.", "structure": {"cell": {"a": 5.015, "c": 16.096}, "sites": [["Rb", "4e", 0, 0, 0.3582], ["Mn", "2a", 0, 0, 0], ["Cl", "4c", 0, 0.5, 0], ["Cl", "4e", 0, 0, 0.1576]], "relaxed_in": "r²SCAN+U+rVV10 (U = 1.7 eV on Mn)", "starting_structure": "a measured one from the Crystallography Open Database"}, "values": {"conductivity_W_per_m_K": null}, "ground_state": {"method": "r²SCAN+U+rVV10", "program": "dft", "energy_above_hull_meV_per_atom": 0, "magnetic_order": "antiferromagnetic"}, "notes_on_the_results": {"notes": ["The conductivity isn't settled, since in displacements as large as thermal motion's at 600 K the cubic forces are 36.1% of the harmonic ones, and we trust force constants of the lattice at rest only up to 30%. The fitted force constants give no imaginary phonon.", "Its phonons' widths are on average 27.2% of their frequencies, counting none as over 100%, where we trust this perturbation theory only up to 8%. Without four-phonon scattering, whose calculated rates are unsure once they are so high, the mean width would be 14.9%. The solution itself came to 0.48 W/(m K), as a mean over directions. That and the figures below may be far off, and count as no values. In our tests, crystals that were too anharmonic mostly came out at 0.4 to 0.9 times their measured conductivities, but CuI at 4 times. The force constants were fitted to the forces in 50 randomly displaced supercells, with Born charges found by perturbation theory with PBEsol+U, on the crystal as relaxed in that, with a U of 3.9 eV on Mn.", "By direction, the solution came to 0.51 W/(m K) in the plane of a and b, and 0.41 along c.", "The forces are those of the antiferromagnetic state that was calculated, at 0 K. Its spins then have less symmetry than the crystal, so the fit averages the force constants over their domains, and misses the harmonic forces by 0.6%. Heat that the spins carry is left out, and so is their scattering of phonons. That scattering would lower the lattice's part, above all where the spins are disordered. In our test at 300 K, MnF₂, MnO and MnTe, and NiO and Fe₂O₃ with a U, came out at 0.7 to 1.4 times their measured conductivities, but Cr₂O₃ at 3.4 times.", "The heat capacity is 1.42 MJ/(m³ K). In displacements as large as classical thermal motion's, the cubic forces are 36% of the harmonic ones. The strongest bonds set that figure, which says little of a loosely held atom. Over all the modes, most of which carry little heat, the phonons' widths are on average 27.2% of their frequencies, and would be 14.9% without four-phonon scattering. Four-phonon collisions make 30% of the scattering of those that carry the heat.", "Half of the heat is carried by phonons below 35 cm⁻¹, and nine tenths below 191, in a spectrum that reaches 299. Half is carried by free paths of over 2.6 nm, in modes that hold 1.4% of the heat capacity. Half is carried by phonons that are faster than 2.0 km/s, and half by those that live longer than 1.3 ps. These medians follow whichever modes still carry the heat, so more scattering can raise them.", "By frequency, in steps of 25 cm⁻¹ from zero, the shares of the heat are 37, 23, 6, 5, 3, 7, 5, 6, 2 and 3%, with 3% above 250. By branch, counted from the lowest at each wavevector, the first 6 carry 23, 21, 18, 1, 2 and 1%, and the other 15 together 35%.", "These are the 8 modes with the largest shares of the heat on this mesh of 1,690 wavevectors, each with its number of equivalent wavevectors, its frequency, speed and lifetime, and their joint share: branch 3 at q = (1/13, 0, 1/5), ×8, 23 cm⁻¹, 3.4 km/s, 6.0 ps, 3.7%; branch 1 at q = (1/13, 0, 0), ×4, 7 cm⁻¹, 1.5 km/s, 42 ps, 3.3%; branch 3 at q = (1/13, 0, 0), ×4, 20 cm⁻¹, 3.7 km/s, 6.3 ps, 3.0%; branch 2 at q = (1/13, 0, 1/5), ×8, 15 cm⁻¹, 2.4 km/s, 7.9 ps, 2.4%; branch 3 at q = (0, 0, 1/5), ×2, 17 cm⁻¹, 4.0 km/s, 11 ps, 2.2%; branch 1 at q = (0, 0, 1/5), ×2, 6 cm⁻¹, 1.3 km/s, 96 ps, 2.1%; branch 2 at q = (0, 0, 1/5), ×2, 6 cm⁻¹, 1.3 km/s, 96 ps, 2.1%; branch 1 at q = (1/13, 0, 1/5), ×8, 12 cm⁻¹, 1.9 km/s, 8.1 ps, 1.6%. The modes nearest Γ also stand for the longer waves that the mesh misses, so their shares, and those of the lowest frequencies, depend on the mesh. The four-phonon rates are sampled at random, so the lifetime and share of a mode that is scattered mostly that way can be far off.", "It would be 31% higher without four-phonon scattering, the same with one isotope of each element, and the same by relaxation times, which treat every collision as resisting the flow. Tunnelling between modes gives 42% of it, or 0.20 W/(m K), which is left out of the shares of the heat above. Our own correction for the longest sound waves, which phono3py's mesh samples poorly, gives 6% of the conductivity. In grains of 100 nm, whose walls scatter every phonon, it is 0.45 W/(m K), or 94% as much. That includes 0.20 W/(m K) of tunnelling, which was calculated again with the walls' scattering added to the modes' widths. Of the heat in those grains, tunnelling aside, half is carried below 40 cm⁻¹ and nine tenths below 198, and the lowest three branches carry 57%. With tunnelling, the conductivity within such a grain is 0.48 W/(m K) along a, 0.48 along b and 0.37 along c. Tunnelling isn't calculated again for the mean values without four-phonon scattering and with one isotope of each element, but is held at 0.20 W/(m K).", "By the fitted force constants, the lowest optical mode at Γ is 55 cm⁻¹, moving the atoms mostly perpendicular to c, with 97% of its kinetic energy on Rb; and the lowest mode of the waves that double the cell, at the zone-boundary point q = (0, 0, 1), is 19 cm⁻¹, moving the atoms mostly perpendicular to c, with 46% of its kinetic energy on Rb, 38% on Cl (20% on Cl1 and 18% on Cl2) and 16% on Mn. Under 40 cm⁻¹ the fit can be off by tens of cm⁻¹, and can hide a weak instability. A mode can be low because its atoms are heavy, so these shares needn't show which atom is held most loosely.", "At 600 K its phonons are strongly damped. Heat then also shifts their frequencies, which is left out, and can change the value by a third or more.", "A separate calculation of its harmonic spectrum, by frozen waves, found no imaginary mode at its own wavevectors.", "The remaining notes are on the crystal's structure and ground state.", "Only estimates put some other structures of this formula higher, so one may still be lower. They rest on stored DFT results in the DFT code's r²SCAN+U, shifted by a fit to the scale of the DFT code's r²SCAN+U+rVV10. Only the shift depends on structures that a learned potential relaxed."]}, "run_times": {"this_property": ["Drawing of randomly displaced supercells: 1 s on 4 vCPUs (AMD EPYC).", "r²SCAN+U+rVV10 single point, 54 runs (spin-polarised): from 11 s (56 atoms, 2 k-points) to 47 s (70 atoms, 6 k-points) on 16 vCPUs (AMD EPYC), summing to 20 min.", "PBEsol+U single point, 2 runs (14 atoms, spin-polarised): 13 s (36 k-points) and 24 s (120 k-points) on 4 vCPUs (AMD EPYC).", "PBEsol+U relaxation (14 atoms, 36 k-points, spin-polarised, 4 steps): 7 s on 16 vCPUs (AMD EPYC).", "PBEsol+U single point with band energies, 2 runs (14 atoms, 120 k-points, spin-polarised): 9 s (bands at 8 k-points) and 13 s (bands at 33 k-points) on 16 vCPUs (AMD EPYC).", "PBEsol+U DFPT permittivity and Born charges with their ground state (14 atoms, 36 k-points, spin-polarised): 2.3 min on 16 vCPUs (AMD EPYC).", "phono3py and FourPhonon, phonon Boltzmann transport with three-phonon scattering and randomly sampled four-phonon processes, after a fit of force constants to given forces (7 atoms, 1,690 three-phonon q-points): 4.6 min on 16 vCPUs (AMD EPYC).", "Together these used 7.3 vCPU-hours."]}}